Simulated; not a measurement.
{"formula": "CuAuTeSe3", "space_group": "P2_1/m", "property": "orbital make-up of the electronic states", "method": {"name": "r²SCAN, with Löwdin's projections of the states", "program": "our DFT code", "known_error": "In our tests on 61 crystals, our DFT code and VASP agreed within 0.05 eV on a centre and 1 point on a share nine times in ten, but another choice of orbitals often changes a share by 10 to 60% of itself, and typically moves a centre by 0.1 eV, or by 0.3 for an early metal's d and 0.7 for a metal's p."}, "notes": ["Our DFT code projects the states on free atoms' orbitals, made orthogonal by Löwdin's method, and our own script averages over energy, so counts and shares are approximate.", "A shell's centre is the mean energy of the middle 80% of its filled states, over all its element's atoms, and its marks are the means around their 10% and 90% points. Its count includes its share of the bonds, so a formally empty shell has one too.", "Energies are from the Fermi level, and states are counted down to −12 eV, or −17 for Te 5s, Te 5p and Se 4p. A shell may have gaps between its marks, so its centre is a mean and needn't be a level. Weight in a distant band can pull a mark far out, and the centre too.", "Densities of states are of both spins, and are converged to about 5%, except beside narrow peaks and in dips. Those at the Fermi level are averaged over about 0.1 eV, so beside a steep edge they take in its tail.", "The rest of the states lies in shells that aren't named, such as most elements' outer s, or in no orbital, as between the atoms. Most metals' empty p shells aren't projected on, so their neighbours' counts and shares take in part of that weight.", "These states are calculated without spin–orbit coupling, which would split Au 5d, Se 4p and Te 5p.", "The remaining notes are on the crystal's structure and ground state.", "The ground state's two gaps alone don't show whether spin–orbit coupling has inverted the bands.", "r²SCAN puts Cu's and Ag's filled d levels too high, so such a compound's gap is typically 0.6 to 1.1 eV too narrow, and can close."], "values": {"filled_shells": {"Cu 3d": {"electrons_per_atom": 9.7, "centre_eV": -2.37, "lower_mark_eV": -3.6, "upper_mark_eV": -1.1}, "Au 5d": {"electrons_per_atom": 9.5, "centre_eV": -4.89, "lower_mark_eV": -6.3, "upper_mark_eV": -3.2}, "Te 5s": {"electrons_per_atom": 1.9, "centre_eV": -11.38, "lower_mark_eV": -12.1, "upper_mark_eV": -6.6}, "Te 5p": {"electrons_per_atom": 4.4, "centre_eV": -2.85, "lower_mark_eV": -6.1, "upper_mark_eV": -0.7}, "Se 4p": {"electrons_per_atom": 4.3, "centre_eV": -3.81, "lower_mark_eV": -6.9, "upper_mark_eV": -1.0}}, "states_at_the_fermi_level_per_eV_per_atom": 0.017, "mean_states_per_eV_per_atom_in_ranges_from_the_fermi_level": {"−1.5 to 0 eV": 0.66, "−0.3 to 0 eV": 0.048, "0 to 0.3 eV": 0.027, "0 to 1.5 eV": 0.26}, "shares_at_the_fermi_level_percent": {"Se 4p": 42, "Te 5p": 28, "Cu 3d": 15, "Au 5d": 8, "the rest": 6}, "states_at_the_fermi_level_per_eV_per_atom_of_its_element": {"Cu 3d": 0.015, "Au 5d": 0.009, "Te 5s": 0.0, "Te 5p": 0.029, "Se 4p": 0.015}}, "structure": {"cell": {"a": 4.752, "b": 7.524, "c": 8.282, "beta": 96.91}, "sites": [["Cu", "2e", 0.4282, 0.25, 0.3453], ["Au", "2a", 0, 0, 0], ["Te", "2e", 0.6301, 0.25, 0.069], ["Se", "2e", 0.5705, 0.25, 0.6304], ["Se", "4f", 0.106, 0.5036, 0.3043]], "relaxed_in": "r²SCAN", "starting_structure": "a calculated one, made by putting other elements into a structure from the Materials Project or the Crystallography Open Database and relaxing it with the learned potential PET-OMat"}, "ground_state": {"method": "r²SCAN", "program": "our DFT code", "energy_above_hull_meV_per_atom": 45, "magnetic_order": "none"}, "notes_on_the_results": {"notes": ["Within 1.5 eV of the Fermi level the density of states, per eV and atom and averaged over about 0.1 eV, is highest (1.00) at −1.35 eV. Within 1.5 eV of the Fermi level it is lowest (0.012) at +0.05 eV."]}, "run_times": {"this_property": ["Our DFT code, r²SCAN single point with density of states (12 atoms, 200 k-points, 1,008-point k-mesh for the density of states): 54 s on 16 vCPUs (AMD EPYC)."]}}